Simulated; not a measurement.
{"formula": "Rb3AlSe3", "space_group": "C2/m", "property": "relaxed structure and formation energy", "method": {"name": "r²SCAN+rVV10", "program": "dft"}, "notes": ["A learned potential took the relaxation's first steps, and DFT finished it. No distortion of lower symmetry was looked for, except any that an order of spins or orbitals brings, so the crystal may be unstable against one.", "The hull is built from a list of measured and predicted phases of these elements, in the same method. Most of those were relaxed by a learned potential and then loosely by DFT, which in a few left the potential's cell as it was.", "A label such as Rb1 counts that element's sites, in the structure's order.", "The formation energy is relative to bcc Rb, fcc Al and trigonal Se.", "The gap in r²SCAN+rVV10 is typically 20 to 30% too narrow, by our tests."], "values": {"formation_energy_eV_per_atom": -1.389, "energy_above_hull_meV_per_atom": 0, "cohesive_energy_eV_per_atom": 3.44, "band_gap_eV": 2.74, "gap_is_direct": false, "least_direct_gap_eV": 2.79, "density_g_per_cm3": 3.58, "volume_Å3_per_atom": 34.49, "magnetic_order": "none", "dimensions_of_bonding": 3, "is_polar": false, "nearest_neighbours_Å": {"Al–Se": 2.36, "Rb–Se": 3.29}, "neighbours": {"Rb1": "6 Se (2 at 3.37, 2 at 3.54 and 2 at 3.59 Å)", "Rb2": "6 Se (2 at 3.38, 2 at 3.52 and 2 at 3.89 Å) and 2 Al at 3.84 Å", "Rb3": "5 Se (1 at 3.29, 2 at 3.44 and 2 at 3.52 Å) and 1 Rb at 3.43 Å", "Al": "4 Se (2 at 2.36, 1 at 2.45 and 1 at 2.46 Å) [AlSe₄ tetrahedron, angles 94 to 114°]", "Se1": "2 Al at 2.45 and 2.46 Å (86° apart) and 5 Rb (1 at 3.29, 2 at 3.59 and 2 at 3.89 Å)", "Se2": "1 Al at 2.36 Å and 6 Rb at 3.37 to 3.54 Å"}, "shortest_distances_of_other_pairs_Å": {"Al–Al": 3.36}, "lowest_mixture_of_other_formulas": [{"formula": "RbAlSe2", "space_group": "C2/c", "share_of_atoms": 0.571, "formation_energy_eV_per_atom": -1.357, "structure_is_from": "Alexandria"}, {"formula": "Rb2Se", "space_group": "Pnma", "share_of_atoms": 0.429, "formation_energy_eV_per_atom": -1.264, "structure_is_by_analogy": true}], "energy_above_that_mixture_meV_per_atom": -72}, "structure": {"cell": {"a": 9.072, "b": 13.533, "c": 8.076, "beta": 103.08}, "sites": [["Rb", "4g", 0, 0.1768, 0], ["Rb", "4h", 0, 0.2552, 0.5], ["Rb", "4i", 0.3897, 0, 0.1465], ["Al", "4i", 0.1629, 0, 0.6492], ["Se", "4i", 0.1049, 0, 0.3373], ["Se", "8j", 0.2113, 0.3567, 0.2256]], "relaxed_in": "r²SCAN+rVV10", "before_relaxation": {"source": "a calculated one, made by putting other elements into a structure from the Materials Project or the Crystallography Open Database and relaxing it with the learned potential PET-OMat", "space_group": "C2/m", "cell": {"a": 9.162, "b": 14.035, "c": 8.225, "beta": 102.93}, "sites": [["Rb", "4g", 0, 0.1809, 0], ["Rb", "4h", 0, 0.2493, 0.5], ["Rb", "4i", 0.3893, 0, 0.1467], ["Al", "4i", 0.1631, 0, 0.6478], ["Se", "4i", 0.1039, 0, 0.3379], ["Se", "8j", 0.2109, 0.3601, 0.2283]]}}, "notes_on_the_results": {"notes": ["Through its 4 Se, Al shares an edge with 1 Al. That count leaves out Rb.", "The Rb₂Se in the mixture lies 3 meV per atom below a measured form, which is in space group Fm-3m (COD 1535077).", "Another structure of this formula, one built by analogy with a form of K₃AlSe₃, in space group P2_1/c, lies 4 meV per atom below the crystal, which counts as a tie, and its volume is about 4% smaller.", "No moments survive from a start with parallel spins.", "The band gap is indirect, from the zone-boundary point k = (0, 1, 0) to Γ. The least direct gap lies at Γ. Here k is in the reciprocal axes of the conventional cell."], "on_the_method": {"known_error": "On compounds with a large volume per atom in our tests, it missed measured formation enthalpies by 0.06 eV per atom and volumes by 1.7% on average. Its competing phases and elements may have used any of our builds. Put on one zero, their energies agreed within 0.13 meV per atom in nine of ten, but about one magnetic run in fifty ended in another state."}}, "run_times": {"relaxation_and_ground_state": ["The learned potential PET-MAD, first guess at the structure, which DFT may not use (14 atoms): 10 s on 4 vCPUs (Intel Xeon).", "r²SCAN+rVV10 single point, 2 runs (14 atoms): 31 s (96 k-points) and 32 s (3×3×3 k-mesh, spin-polarised) on 4 vCPUs (Intel Xeon).", "r²SCAN+rVV10 relaxation (14 atoms, 3×3×3 k-mesh, 6 steps): 33 s on 4 vCPUs (Intel Xeon 6975P-C).", "r²SCAN+rVV10 single point with band energies (14 atoms, 3×3×3 k-mesh, bands at 75 k-points): 10 s on 16 vCPUs (AMD EPYC).", "r²SCAN+rVV10 single point with band energies (14 atoms, 3×3×3 k-mesh, bands at 20 k-points): 40 s on 4 vCPUs (Intel Xeon Platinum 8124M).", "Together these used 12 vCPU-minutes."]}}